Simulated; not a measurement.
{"formula": "SiCH2Cl3", "space_group": "P2_1/c", "property": "relaxed structure and formation energy", "method": {"name": "r²SCAN+rVV10", "program": "dft", "known_error": "On molecular and organic crystals with hydrogen in our tests, none with a Hubbard U, it put 14 formation energies 0.1 eV per atom below their measured enthalpies, and made volumes 5% too small, on average. Its competing phases and elements may have used any of our builds. Put on one zero, their energies agreed within 0.13 meV per atom in nine of ten, but about one magnetic run in fifty ended in another state."}, "notes": ["A learned potential took the relaxation's first steps, and DFT finished it. No distortion of lower symmetry was looked for, except any that an order of spins or orbitals brings, so the crystal may be unstable against one.", "The hull is built from a list of measured and predicted phases of these elements, in the same method. Most of those were relaxed by a learned potential and then loosely by DFT, which in a few left the potential's cell as it was.", "The formation energy leaves out zero-point energy, which matters with so much hydrogen.", "The cohesive energy is relative to free atoms, and not to free molecules.", "A label such as H1 counts that element's sites, in the structure's order.", "Our list of phases has no other structure of this formula, so none was compared.", "In a crystal of molecules, the gap in r²SCAN+rVV10 was typically 35 to 45% narrower than by G₀W₀ in our tests."], "structure": {"cell": {"a": 6.087, "b": 9.312, "c": 11.007, "beta": 122.64}, "sites": [["Si", "4e", 0.1979, 0.1592, 0.3415], ["C", "4e", 0.3637, 0.0199, 0.4831], ["H", "4e", 0.2355, 0.5743, 0.9468], ["H", "4e", 0.3736, 0.0603, 0.5795], ["Cl", "4e", 0.1646, 0.6989, 0.1981], ["Cl", "4e", 0.1603, 0.0967, 0.1538], ["Cl", "4e", 0.4033, 0.1534, 0.9019]], "relaxed_in": "r²SCAN+rVV10", "before_relaxation": {"source": "a measured one from the Crystallography Open Database", "space_group": "P2_1/c", "cell": {"a": 6.231, "b": 9.447, "c": 11.06, "beta": 121.94}, "sites": [["Si", "4e", 0.2088, 0.1569, 0.3442], ["C", "4e", 0.3679, 0.0203, 0.4837], ["H", "4e", 0.254, 0.557, 0.956], ["H", "4e", 0.375, 0.054, 0.568], ["Cl", "4e", 0.1415, 0.6952, 0.1931], ["Cl", "4e", 0.1738, 0.0943, 0.1597], ["Cl", "4e", 0.4058, 0.1596, 0.9024]]}}, "values": {"formation_energy_eV_per_atom": -0.916, "energy_above_hull_meV_per_atom": 8, "cohesive_energy_eV_per_atom": 3.93, "band_gap_eV": 6.08, "gap_is_direct": false, "least_direct_gap_eV": 6.2, "density_g_per_cm3": 1.88, "volume_Å3_per_atom": 18.76, "magnetic_order": "none", "dimensions_of_bonding": 0, "is_polar": false, "nearest_neighbours_Å": {"C–H": 1.1, "Si–C": 1.85, "Si–Cl": 2.04}, "neighbours": {"Si": "1 C at 1.85 Å and 3 Cl at 2.04 Å [SiCCl₃ tetrahedron]", "C": "2 H at 1.10 Å (107° apart), 1 C at 1.54 Å and 1 Si at 1.85 Å (C–C–Si 114°)", "H1 and H2": "1 C at 1.10 Å", "Cl1, Cl2 and Cl3": "1 Si at 2.04 Å"}, "lowest_mixture_of_other_formulas": [{"formula": "SiCH2Cl2", "space_group": "P-1", "share_of_atoms": 0.429, "formation_energy_eV_per_atom": -0.797}, {"formula": "SiCl4", "space_group": "P2_1/c", "share_of_atoms": 0.357, "formation_energy_eV_per_atom": -1.5, "structure_is_from": "the Materials Project"}, {"formula": "CH4", "space_group": "I-43m", "share_of_atoms": 0.179, "formation_energy_eV_per_atom": -0.258, "structure_is_from": "the Materials Project"}, {"formula": "C", "share_of_atoms": 0.036}], "energy_above_that_mixture_meV_per_atom": 8}, "measured": ["Measured at 205 K: a = 6.231 Å, b = 9.447 Å, c = 11.060 Å and β = 121.94° (Mitzel et al., Acta Crystallographica C, 1997; COD 2006514). The relaxed volume is 4.9% smaller. In the measured cell, the relaxed fractional coordinates put every atom but H within 0.13 Å of its measured place, and every H within 0.20 Å. A measured place of H is often rough, above all where it was found with X-rays, which hardly see H and put it too near the atom that it is bonded to.", "Measured: volume 19.73 Å³/atom (205 K, diffraction)."], "notes_on_the_results": {"notes": ["The strongest bonds, judged by their lengths, form separate Si₂C₂H₄Cl₆ groups, and the shortest contact between those is H–Cl at 3.24 Å. Between atoms other than H it is Cl–Cl at 3.37 Å.", "The formation energy is relative to diamond Si, graphite, H₂ molecules and Cl₂ molecules.", "No moments survive from a start with parallel spins.", "The band gap is indirect, from the zone-boundary point k = (0.5, 0, 0) to Γ. The least direct gap lies at Γ. Here k is in the reciprocal axes of the conventional cell."]}, "run_times": {"relaxation_and_ground_state": ["The learned potential PET-MAD, first guess at the structure, which DFT may not use (28 atoms): 18 s on 4 vCPUs (AMD EPYC).", "r²SCAN+rVV10 single point (28 atoms, 16 k-points, spin-polarised): 8 s on 16 vCPUs (AMD EPYC).", "r²SCAN+rVV10 relaxation, 2 runs (28 atoms): 11 s (72 k-points, 2 steps) and 13 s (16 k-points, 9 steps) on 16 vCPUs (AMD EPYC).", "r²SCAN+rVV10 single point with band energies, 2 runs (28 atoms, 16 k-points): 12 s (bands at 27 k-points) and 13 s (bands at 57 k-points) on 16 vCPUs.", "Together these used 16 vCPU-minutes."]}}